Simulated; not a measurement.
{"material": "amorphous Si₃N₄", "defect": "Sc in place of Si", "method": "These results are calculated by density functional theory, in the hybrid HSE06 unless a key names another functional. The film is modelled by 6 periodic cells, with no surface, which were chosen from 32 for a low energy, a wide gap and few dangling bonds. First learned NEP potentials quenched them from the melt at about 20 K/ps and a chosen density, with springs against gas molecules, and the learned PET-MAD-S 1.6 annealed those. r²SCAN then aged each by keeping whichever of over 100 local disturbances lowered it, and r²SCAN+rVV10 relaxed it to zero stress. Plain r²SCAN then relaxed its atoms once more. Each site is a random Si atom of a cell. The film only relaxes about the defect, and isn't melted or annealed with it, so an impurity that was there during growth may be bonded otherwise. Our plane-wave PAW DFT code relaxed each charge at fixed volume and spin, first in r²SCAN (500 eV) from distorted starts and from the neighbouring charges' structures, and then in HSE06 (450 eV) from the best of those, at Γ. Spin–orbit coupling and zero-point motion are left out. Charged cells have Kumagai and Oba's correction, and vertical levels that of Gake et al., both in our own code, with the film's dielectric constants from perturbation theory in r²SCAN, at Γ in one to three of its cells.", "known_error": "In our tests, mostly on vacancies, H and main-group guests in oxides and nitrides, a site's thermodynamic level in HSE06 moved by 0.05 eV in VASP at the same structures (root mean square), by 0.2 in a cell four times as large, and by 0.2 with 60% more starts, which moved a mean of six sites by 0.1. Most hardly moved, and a few by 1 eV or more. Those starts moved HSE06's vertical levels by 0.4 eV, and formation energies in both HSE06 and r²SCAN by 0.2, apart from two sites in Si₃N₄. Where we compared them, HSE06's gaps of such cells lay from about 1.5 eV under measured ones (SiO₂ and AlN) to about 1 over (Nb₂O₅), so whether a level near an edge is in a real film's gap isn't settled.", "check_against_measurements": "We found no measured level of an identified defect in an amorphous nitride. In HSE06, eleven vertical levels in amorphous oxides were 0.9 eV from measured absorption, photoemission and detrapping energies (root mean square), which misses our bar of 0.6, though an absorption also has the attraction that these leave out. The error in a change was 1.2 eV, against 2.1 for predicting none. HSE06's thermodynamic levels in two silicate glasses failed against redox potentials in melts: under 80% of pairs were in order, and changes were worse than predicting none. A melt compensates each charge and these cells don't, and the errors follow the defect's charge, by about 1 eV for each unit.", "definitions": "A level is the Fermi level at which two relaxed charges are equal in energy, whatever barrier lies between them. A vertical level keeps the atoms of its first charge, and has no attraction between electron and hole. Each method's edges are its own highest filled and lowest empty levels of the same cell with nothing added. They can be tail states, and they and the film's own traps can lie on the miscoordinated atoms that a fast quench leaves. U is the level at which a charge gains an electron less that at which it loses one. It is given only at sites where every carrier is on or beside the defect, and the spin on the Sc changes in both steps with no bond between anions made or broken, so its mean needn't be the difference of the mean levels. A carrier counts as spread if under about half of it lies in a sphere of 15 atoms' volume. So small a cell can't hold a shallow, hydrogen-like state. A state with no unpaired electron is spin-restricted. Each method has its own state of each charge, which is the lowest that it found, except that one with a spread carrier has to be 0.7 eV lower to count, and one with a carrier trapped elsewhere 0.5 eV. Charges that weren't tried can be lower, as the film itself can trap further carriers. A bond is any contact within 0.45 Å of the covalent radii's sum that no third atom bridges at over 80°. Formation energies have the Fermi level at the method's own valence edge, and exchange atoms with hcp Sc and Si. They leave out what the glass itself gained, where undoing the defect shows a gain. If the Sc held all the change, its formal valence would be the charge plus 4. An atom's spin or share is that in its Voronoi cell.", "charges_tried": ["0", "−1"], "site": "3 of 6", "place_angstrom": [2.92, 3.82, 0.46], "bonds_of_the_Si_that_was_there_in_r2scan": "N at 1.73, N at 1.78, N at 1.80, N at 1.81 Å", "the_host_cells_atoms_by_number_of_bonds_in_r2scan": {"N": {"2": 2, "3": 58, "4": 4}, "Si": {"4": 46, "5": 2}}, "structure_before_relaxing_made_from_the_r2scan_host": {"lattice_angstrom": [[10.363, -0.041, -0.136], [-0.044, 10.863, -0.003], [-0.137, -0.004, 10.615]], "positions_angstrom": {"N1": [3.04, 2.51, 8.43], "N2": [-0.09, 9.05, 1.24], "N3": [1.96, 9.87, 6.26], "N4": [-0.07, 11.38, 4.75], "N5": [0.28, 3.41, 8.57], "N6": [6.81, 1.57, 6.49], "N7": [0.49, 6.35, 8.91], "N8": [5.92, 7.85, 3.99], "N9": [4.31, 0.57, 6.84], "N10": [3.05, 3.86, 4.14], "N11": [4.93, 1.54, 4.39], "N12": [10.06, 4.34, 0.41], "N13": [9.51, 6.53, 1.94], "N14": [2.11, 1.58, 4.83], "N15": [7.26, 5.48, 0.38], "N16": [8.99, 7.84, 4.51], "N17": [4.69, 0.67, 9.92], "N18": [4.78, 9.0, 10.05], "N19": [0.64, 0.8, 7.42], "N20": [9.69, 5.72, 6.24], "N21": [2.15, 7.24, 5.91], "N22": [6.83, 2.34, 9.8], "N23": [4.6, 6.34, 0.4], "N24": [0.63, 3.12, 2.92], "N25": [9.13, 1.8, 0.97], "N26": [2.05, 4.66, 6.71], "N27": [8.69, 7.51, 9.84], "N28": [7.23, 5.23, 6.66], "N29": [8.1, 3.93, 2.38], "N30": [4.66, 8.51, 6.81], "N31": [4.69, 3.41, 6.43], "N32": [3.4, 6.92, 8.5], "N33": [0.88, 5.75, 4.14], "N34": [4.54, 5.79, 5.53], "N35": [4.69, 3.61, 0.44], "N36": [1.81, 2.39, 0.62], "N37": [10.05, 8.76, 7.19], "N38": [7.55, 8.2, 1.79], "N39": [2.55, 10.18, 0.77], "N40": [6.65, 3.65, 4.76], "N41": [8.69, -0.62, 2.88], "N42": [6.31, 1.79, 1.8], "N43": [3.6, 1.41, 2.37], "N44": [8.1, 1.71, 3.92], "N45": [7.56, 7.81, 6.54], "N46": [8.73, 0.95, 8.56], "N47": [0.87, 8.62, 3.64], "N48": [9.04, 2.95, 6.47], "N49": [3.75, 7.38, 2.89], "N50": [0.96, 0.48, 2.42], "N51": [7.62, 5.99, 4.08], "N52": [3.59, 9.48, 4.52], "N53": [2.67, 10.45, 8.66], "N54": [5.63, 10.14, 2.57], "N55": [8.56, 5.0, 8.76], "N56": [6.17, 7.05, 8.76], "N57": [2.23, 7.42, 0.35], "N58": [7.39, 10.55, 0.2], "N59": [5.56, 5.2, 2.7], "N60": [2.22, 4.71, 9.71], "N61": [8.18, 10.38, 5.86], "N62": [0.71, 9.08, 9.41], "N63": [2.53, 4.99, 1.76], "N64": [6.62, 9.94, 8.14], "Si65": [9.86, 1.98, 7.73], "Si66": [3.51, 10.14, 10.1], "Si67": [7.54, 6.21, 9.46], "Si68": [3.42, 2.16, 3.93], "Si69": [7.61, 0.29, 7.33], "Si70": [-0.07, 7.1, 3.56], "Si71": [3.61, 1.02, 8.36], "Si72": [1.25, 0.56, 5.87], "Si73": [4.93, 6.43, 3.76], "Si74": [6.28, 8.32, 7.52], "Si75": [5.98, 10.22, 9.72], "Si76": [1.0, 5.84, 5.91], "Si77": [5.22, 0.94, 2.8], "Si78": [3.81, 9.92, 6.21], "Si79": [7.52, 7.58, 3.44], "Si80": [2.05, 8.69, 4.9], "Si81": [8.7, 0.21, 4.36], "Si82": [7.75, 2.52, 5.39], "Si83": [1.98, 3.71, 8.28], "Si84": [2.07, 6.41, 9.5], "Si85": [8.74, 4.54, 7.14], "Si86": [10.15, 4.77, 9.37], "Si87": [9.01, 7.86, 0.9], "Si88": [2.27, 0.89, 1.43], "Si89": [0.0, 9.91, 2.71], "Si90": [6.99, 4.6, 3.44], "Si91": [5.61, 5.08, 0.93], "Si92": [0.8, 1.6, 3.7], "Si93": [5.21, 1.77, 6.05], "Si94": [1.71, 4.5, 3.22], "Si95": [7.26, 9.9, 1.81], "Si96": [1.07, 9.98, 7.97], "Si97": [3.63, 7.11, 6.8], "Si98": [0.2, 2.86, 1.2], "Si99": [5.88, 4.57, 6.0], "Si100": [3.42, 4.32, 5.73], "Si101": [7.94, 2.22, 2.23], "Si102": [5.66, 2.2, 0.15], "Si103": [3.22, 6.58, 1.46], "Si104": [8.75, 5.05, 1.27], "Si105": [8.83, 8.81, 6.04], "Si106": [4.71, 7.31, 9.63], "Si107": [1.38, 8.93, 0.37], "Si108": [10.0, 7.84, 8.69], "Si109": [8.15, 6.4, 5.68], "Si110": [8.03, 1.26, 10.16], "Si111": [4.7, 8.87, 3.36], "Sc112": [2.92, 3.82, 0.46]}}, "gap_in_hse06_ev": 4.19, "gap_in_r2scan_ev": 3.3, "levels": [{"charges": "0/−1", "above_valence_edge_in_hse06_ev": 0.77, "below_conduction_edge_in_hse06_ev": 3.41, "above_valence_edge_in_r2scan_ev": 0.25, "notes_on_hse06": ["Here a carrier lies mainly on the film's atoms beyond the defect's first neighbours at charge 0, in a trap that the film has anyway or that the defect made."]}], "states_in_hse06": [{"charge": "0", "unpaired_electrons": 1, "carriers": "some trapped elsewhere in the film", "lowest_of_the_charges_tried_at_fermi_levels": "below 0.77 eV", "formation_energy_in_r2scan_ev": -0.81, "bonds_of_the_added_Sc": "N at 2.05, N at 2.06, N at 2.12, N at 2.19, N at 2.46 Å", "atoms_with_most_spin": [{"atom": "N22", "spin": 0.77, "from_the_added_atom_angstrom": 4.5, "bonds": "Si at 1.70, Si at 1.71 Å"}], "other_minima": [{"uncorrected_energy_over_this_in_hse06_ev": 0.63, "unpaired_electrons": 1, "carriers": "on or beside the defect"}, {"uncorrected_energy_over_this_in_hse06_ev": 0.81, "unpaired_electrons": 1, "carriers": "on or beside the defect"}], "unpaired_electrons_tried_in_either_method": [1], "starts": {"HSE06": 3, "r²SCAN": 9}, "largest_force_ev_per_angstrom": 0.009, "relaxed_positions_of_atoms_that_moved_over_0.15_angstrom": {"N1": [3.08, 2.63, 8.65], "N7": [0.44, 6.51, 8.85], "N22": [7.08, 2.31, 9.87], "N35": [5.08, 3.65, 0.36], "N36": [1.54, 2.08, 0.48], "N60": [1.92, 4.82, 9.6], "Si86": [10.31, 4.83, 9.37], "Si110": [8.19, 1.07, 10.21], "Sc112": [3.02, 3.58, 0.3]}}, {"charge": "−1", "unpaired_electrons": 0, "lowest_of_the_charges_tried_at_fermi_levels": "above 0.77 eV", "formation_energy_in_r2scan_ev": -0.57, "correction_included_in_hse06_ev": 0.1, "bonds_of_the_added_Sc": "N at 2.05, N at 2.06, N at 2.12, N at 2.21, N at 2.45 Å", "unpaired_electrons_tried_in_either_method": [0], "starts": {"HSE06": 1, "r²SCAN": 7}, "largest_force_ev_per_angstrom": 0.021, "relaxed_positions_of_atoms_that_moved_over_0.15_angstrom": {"N1": [3.07, 2.62, 8.65], "N7": [0.44, 6.51, 8.85], "N22": [6.9, 2.12, 9.65], "N35": [5.08, 3.65, 0.37], "N36": [1.54, 2.07, 0.48], "N50": [0.98, 0.38, 2.53], "N60": [1.92, 4.81, 9.6], "Si86": [10.31, 4.82, 9.37], "Si102": [5.83, 2.19, 0.12], "Si110": [8.1, 1.13, 10.15], "Sc112": [3.03, 3.55, 0.29]}}]}